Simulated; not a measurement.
{"series": "Ions by the loss of Cl from HfCl₃₋ₙBrₙ, in the gas", "what_changes": "the number of Cl ligands that Br replaces, n", "about": "These values are gathered from the members' own records, and the series may have further members that aren't given here. A pair of members is compared in the methods that have both. The methods disagree on it if two put it in opposite orders, each by more than any stated margin, and it's otherwise too close to tell if one is within that margin. Signs are counted likewise. A percentage is null where the mean size is within the margin. Agreement between methods doesn't show that they're right.", "quantities": [{"quantity": "the threshold at 0 K of dissociative attachment, with the electron on what is lost, in eV", "methods_and_checks": ["A threshold is the least energy that an electron has to bring for the parts at rest, with no barrier or resonance calculated, and a negative one means that the step gives out energy. Single points in PySCF, in a triple-zeta basis with diffuse functions (quadruple zeta for CCSD(T)), on ωB97X-D3(BJ) structures, with a shared spin–orbit shift and, unless the value is vertical, zero-point energy. A member may never have been made. Each ion has the lowest form that any start reached. Other isomers weren't searched for, and may lie lower. Thresholds of attachment aren't checked against measurements."], "members": [{"member": "e⁻ + HfCl3 → HfCl2 + Cl⁻", "note": "In the reference determinant of CCSD(T), HfCl2 is a mixture of spins (⟨S²⟩ is 0.51, against 0.00 for a pure singlet), which makes CCSD(T) and B2GP-PLYP-D3(BJ) less sure.", "ωB97M-V": 1.46, "PBE0-D3(BJ)": 1.72, "r²SCAN-D4": 1.85, "B2GP-PLYP-D3(BJ)": 1.7, "CCSD(T)": 1.57}, {"member": "e⁻ + HfCl2Br → HfClBr + Cl⁻", "note": "In ωB97M-V, HfClBr is a mixture of spins (⟨S²⟩ is 0.17, against 0.00 for a pure singlet), and no energy is corrected for that.", "ωB97M-V": 1.46, "PBE0-D3(BJ)": 1.71, "r²SCAN-D4": 1.84, "B2GP-PLYP-D3(BJ)": 1.7, "CCSD(T)": 1.58}, {"member": "e⁻ + HfClBr2 → HfBr2 + Cl⁻", "note": "In ωB97M-V, HfBr2 is a mixture of spins (⟨S²⟩ is 0.19, against 0.00 for a pure singlet), and no energy is corrected for that.", "ωB97M-V": 1.46, "PBE0-D3(BJ)": 1.71, "r²SCAN-D4": 1.83, "B2GP-PLYP-D3(BJ)": 1.69, "CCSD(T)": 1.58}], "agreement": {"margin": 0.05, "all methods": {"on_each_member's_sign": {"agree": 3, "disagree": 0}, "on_each_pair's_order": {"agree": 0, "disagree": 0, "too_close_to_tell": 3}}, "PBE0-D3(BJ) against ωB97M-V": {"on_each_member's_sign": {"agree": 3, "disagree": 0}, "on_each_pair's_order": {"agree": 0, "disagree": 0, "too_close_to_tell": 3}, "mean_difference": 0.253, "mean_absolute_difference_as_percent_of_the_mean_size": 17.4, "mean_absolute_difference_in_changes_between_members_as_percent_of_their_mean_size": null}, "r²SCAN-D4 against ωB97M-V": {"on_each_member's_sign": {"agree": 3, "disagree": 0}, "on_each_pair's_order": {"agree": 0, "disagree": 0, "too_close_to_tell": 3}, "mean_difference": 0.38, "mean_absolute_difference_as_percent_of_the_mean_size": 26.0, "mean_absolute_difference_in_changes_between_members_as_percent_of_their_mean_size": null}, "B2GP-PLYP-D3(BJ) against ωB97M-V": {"on_each_member's_sign": {"agree": 3, "disagree": 0}, "on_each_pair's_order": {"agree": 0, "disagree": 0, "too_close_to_tell": 3}, "mean_difference": 0.237, "mean_absolute_difference_as_percent_of_the_mean_size": 16.2, "mean_absolute_difference_in_changes_between_members_as_percent_of_their_mean_size": null}, "CCSD(T) against ωB97M-V": {"on_each_member's_sign": {"agree": 3, "disagree": 0}, "on_each_pair's_order": {"agree": 0, "disagree": 0, "too_close_to_tell": 3}, "mean_difference": 0.117, "mean_absolute_difference_as_percent_of_the_mean_size": 8.0, "mean_absolute_difference_in_changes_between_members_as_percent_of_their_mean_size": null}}}, {"quantity": "the threshold at 0 K of dissociative ionisation, in eV", "methods_and_checks": ["A threshold is the least energy that an electron has to bring for the parts at rest, with no barrier or resonance calculated, and a negative one means that the step gives out energy. Single points in PySCF, in a triple-zeta basis with diffuse functions (quadruple zeta for CCSD(T)), on ωB97X-D3(BJ) structures, with a shared spin–orbit shift and, unless the value is vertical, zero-point energy. A member may never have been made. Each ion has the lowest form that any start reached. Other isomers weren't searched for, and may lie lower. The check that follows covers only the members that are marked as within it. On 16 measured thresholds of dissociative ionisation (of halomethanes, three hydrides and three carbonyls), ωB97M-V is off by a mean of 0.25 eV (2.1%), which passes the limit of 3% that was set beforehand, as do its trends."], "members": [{"member": "e⁻ + HfCl3 → HfCl2⁺ + Cl + 2 e⁻", "ωB97M-V": 12.71, "PBE0-D3(BJ)": 12.64, "r²SCAN-D4": 12.76, "B2GP-PLYP-D3(BJ)": 12.68, "CCSD(T)": 12.71}, {"member": "e⁻ + HfCl2Br → HfClBr⁺ + Cl + 2 e⁻", "ωB97M-V": 12.66, "PBE0-D3(BJ)": 12.58, "r²SCAN-D4": 12.7, "B2GP-PLYP-D3(BJ)": 12.6, "CCSD(T)": 12.66}, {"member": "e⁻ + HfClBr2 → HfBr2⁺ + Cl + 2 e⁻", "ωB97M-V": 12.62, "PBE0-D3(BJ)": 12.52, "r²SCAN-D4": 12.64, "B2GP-PLYP-D3(BJ)": 12.53, "CCSD(T)": 12.61}], "agreement": {"margin": 0.05, "all methods": {"on_each_member's_sign": {"agree": 3, "disagree": 0}, "on_each_pair's_order": {"agree": 1, "disagree": 0, "too_close_to_tell": 2}}, "PBE0-D3(BJ) against ωB97M-V": {"on_each_member's_sign": {"agree": 3, "disagree": 0}, "on_each_pair's_order": {"agree": 1, "disagree": 0, "too_close_to_tell": 2}, "mean_difference": -0.0833, "mean_absolute_difference_as_percent_of_the_mean_size": 0.7, "mean_absolute_difference_in_changes_between_members_as_percent_of_their_mean_size": 33.3}, "r²SCAN-D4 against ωB97M-V": {"on_each_member's_sign": {"agree": 3, "disagree": 0}, "on_each_pair's_order": {"agree": 1, "disagree": 0, "too_close_to_tell": 2}, "mean_difference": 0.0367, "mean_absolute_difference_as_percent_of_the_mean_size": 0.3, "mean_absolute_difference_in_changes_between_members_as_percent_of_their_mean_size": 33.3}, "B2GP-PLYP-D3(BJ) against ωB97M-V": {"on_each_member's_sign": {"agree": 3, "disagree": 0}, "on_each_pair's_order": {"agree": 1, "disagree": 0, "too_close_to_tell": 2}, "mean_difference": -0.06, "mean_absolute_difference_as_percent_of_the_mean_size": 0.5, "mean_absolute_difference_in_changes_between_members_as_percent_of_their_mean_size": 66.7}, "CCSD(T) against ωB97M-V": {"on_each_member's_sign": {"agree": 3, "disagree": 0}, "on_each_pair's_order": {"agree": 1, "disagree": 0, "too_close_to_tell": 2}, "mean_difference": -0.00333, "mean_absolute_difference_as_percent_of_the_mean_size": 0.0, "mean_absolute_difference_in_changes_between_members_as_percent_of_their_mean_size": 11.1}}}, {"quantity": "the threshold at 0 K of dissociative attachment, with the electron on what remains, in eV", "methods_and_checks": ["A threshold is the least energy that an electron has to bring for the parts at rest, with no barrier or resonance calculated, and a negative one means that the step gives out energy. Single points in PySCF, in a triple-zeta basis with diffuse functions (quadruple zeta for CCSD(T)), on ωB97X-D3(BJ) structures, with a shared spin–orbit shift and, unless the value is vertical, zero-point energy. A member may never have been made. Each ion has the lowest form that any start reached. Other isomers weren't searched for, and may lie lower. Thresholds of attachment aren't checked against measurements."], "members": [{"member": "e⁻ + HfCl3 → HfCl2⁻ + Cl", "ωB97M-V": 3.79, "PBE0-D3(BJ)": 3.96, "r²SCAN-D4": 4.18, "B2GP-PLYP-D3(BJ)": 3.86, "CCSD(T)": 3.75}, {"member": "e⁻ + HfCl2Br → HfClBr⁻ + Cl", "ωB97M-V": 3.74, "PBE0-D3(BJ)": 3.92, "r²SCAN-D4": 4.14, "B2GP-PLYP-D3(BJ)": 3.81, "CCSD(T)": 3.71}, {"member": "e⁻ + HfClBr2 → HfBr2⁻ + Cl", "ωB97M-V": 3.7, "PBE0-D3(BJ)": 3.88, "r²SCAN-D4": 4.1, "B2GP-PLYP-D3(BJ)": 3.77, "CCSD(T)": 3.66}], "agreement": {"margin": 0.05, "all methods": {"on_each_member's_sign": {"agree": 3, "disagree": 0}, "on_each_pair's_order": {"agree": 1, "disagree": 0, "too_close_to_tell": 2}}, "PBE0-D3(BJ) against ωB97M-V": {"on_each_member's_sign": {"agree": 3, "disagree": 0}, "on_each_pair's_order": {"agree": 1, "disagree": 0, "too_close_to_tell": 2}, "mean_difference": 0.177, "mean_absolute_difference_as_percent_of_the_mean_size": 4.7, "mean_absolute_difference_in_changes_between_members_as_percent_of_their_mean_size": 11.1}, "r²SCAN-D4 against ωB97M-V": {"on_each_member's_sign": {"agree": 3, "disagree": 0}, "on_each_pair's_order": {"agree": 1, "disagree": 0, "too_close_to_tell": 2}, "mean_difference": 0.397, "mean_absolute_difference_as_percent_of_the_mean_size": 10.6, "mean_absolute_difference_in_changes_between_members_as_percent_of_their_mean_size": 11.1}, "B2GP-PLYP-D3(BJ) against ωB97M-V": {"on_each_member's_sign": {"agree": 3, "disagree": 0}, "on_each_pair's_order": {"agree": 1, "disagree": 0, "too_close_to_tell": 2}, "mean_difference": 0.07, "mean_absolute_difference_as_percent_of_the_mean_size": 1.9, "mean_absolute_difference_in_changes_between_members_as_percent_of_their_mean_size": 0.0}, "CCSD(T) against ωB97M-V": {"on_each_member's_sign": {"agree": 3, "disagree": 0}, "on_each_pair's_order": {"agree": 1, "disagree": 0, "too_close_to_tell": 2}, "mean_difference": -0.0367, "mean_absolute_difference_as_percent_of_the_mean_size": 1.0, "mean_absolute_difference_in_changes_between_members_as_percent_of_their_mean_size": 11.1}}}]}